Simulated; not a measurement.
{"formula": "GeSi", "crystal": "ordered SiGe", "space_group": "F-43m", "property": "how much a point defect lowers the lattice thermal conductivity", "of": {"defect": "Au on Si's site", "site": "4c (0.25, 0.25, 0.25)", "charge": 1, "unpaired_electrons": 0, "guest's_distance_from_that_site_in_r²SCAN_Å": 0.12, "masses_amu": {"Au": 197.0, "Si": 28.1}, "1e20_per_cm3_as_percent_of_the_atoms": 0.21}, "series": ["Defects on Si's site in ordered SiGe, at a charge of +1, as scatterers of heat", "Au on Si's site in ordered SiGe, at each charge, as a scatterer of heat", "Au on Si's site in different crystals, at a charge of +1, as a scatterer of heat"], "method": {"programs": "VASP 6.6.1 for the forces, phono3py 4.13 for three-phonon scattering and the Boltzmann equation, FourPhonon 1.3 for four-phonon scattering, and our own scripts for the sum over the three lowest branches, isotope scattering (by Tamura's formula), relaxations, force constants and T-matrix", "steps": ["The defect's spin and starting structure were taken from a separate search of ours in VASP, among several structures.", "It was relaxed in r²SCAN in supercells of 64 and 216 sites, and from r²SCAN's structure in HSE06 and in PBEsol in 64, each at that method's own lattice constants, in a uniform background charge. Since one k-point can distort a defect in the small supercell, r²SCAN relaxed it there with 4 symmetric ones, and the force that one alone then leaves was taken out of the other two methods' relaxations. Its distances and stretching constants are given for the large supercell in r²SCAN, and for the small one in the other two.", "In each of those, force constants were calculated for the guest and its first neighbours, and for any far-moved or spin-bearing atoms and their neighbours, by moves of ±0.02 Å, with symmetry used for equivalent atoms. In r²SCAN's small supercell that was done for the nearest 17 atoms, out to about the second neighbours, and every method takes the outer ones' part from there. HSE06 and PBEsol take the change from the small supercell to the large one from r²SCAN. Further out, to about 11 Å, the change in the force constants comes from the defect's strain and the pure crystal's third-order constants.", "Each phonon's rate of scattering is the T-matrix's, which holds to all orders for one defect in an endless crystal (after Mingo and others, 2010). It's averaged over the defect's orientations, multiplied by the concentration, and added to the phonon's other rates. A rate that is given for a frequency is a weighted mean over the phonons within about 12% of it, each scaled to it as the fourth power (or within about 20% and as the square, for the pure crystal's). So near a sharp resonance it can be far from the rate at that very frequency. Mass and bonds interfere, so their separate parts don't add up to the whole. A resonance here is a frequency at which one scattering channel's phase shift rises through an odd multiple of π/2, where that channel scatters as strongly as it can. It may be sharp or very broad, and is counted only if the shift goes on by at least 0.1π before it falls back. The shifts are found with the crystal's spectrum smoothed over about 0.2% of its highest frequency, so a resonance that needs a sharper feature of that spectrum, such as a flat band's edge, isn't counted. In 200 tests on coarser grids of frequencies and wavevectors, 96% gave the same result within 3%. In the others the lowest resonance moved by up to 60%, or was found on only one grid.", "The pure crystal was relaxed in each method, at 0 K and with no thermal expansion. HSE06's was relaxed in r²SCAN with the hybrid's change in the forces and stress added, as found in a supercell of 64 atoms.", "Its harmonic force constants come from moving each atom by ±0.02 Å, in r²SCAN in a supercell of 216 atoms. HSE06's and PBEsol's are those, plus the method's own difference from r²SCAN in 64 atoms. Each supercell has one k-point, away from Γ, and a cutoff of 420 eV. The host's Ge has its d shell in the PAW core. The dipoles' long-range part has VASP's Born charges in PBEsol, and the electronic permittivity in r²SCAN from our DFT code.", "Its third- and fourth-order constants were fitted to the forces in small, randomly shaken supercells, in r²SCAN and in PBEsol. HSE06 has no fit of its own. It takes r²SCAN's, with the third order multiplied by 1.01, the ratio of the two methods' cubic forces in one shaken supercell.", "The conductivity is the lattice's alone, with three-phonon, four-phonon and natural isotope scattering, and is a mean over directions unless one is named. Relaxation times were summed over a mesh of 29,791 wavevectors, except in the three lowest branches, which our own script summed over 6,000 distinct ones that crowd towards Γ. There the three- and four-phonon rates are interpolated, with the three-phonon ones near Γ calculated on meshes two and four times as fine. For longer waves than were calculated, both are taken to fall as the square of the frequency. What the full solution of the Boltzmann equation adds to the relaxation times' result was taken from a mesh of 9,261 wavevectors, and the tunnelling between branches was added."], "known_error": "This method missed our pass mark against measurements at 300 K. For 11 impurities that give few free carriers, r²SCAN's added thermal resistivity is typically off by a factor of 1.6, either way, where the mark was 1.5. The worst three are off by 2.5 to 3, and the conductivity itself typically by 22%. Of 21 pairs of their samples that differ clearly, 15 are in the right order. A twelfth impurity gave no result. It's much worse for dopants that give free carriers. For five in Si, 3C-SiC and GaN, the measured added resistivity is typically four times r²SCAN's, and can be far more, probably because the carriers' own scattering is left out. So these values aren't those of a crystal with that many free carriers. The change in the force constants is cut off beyond the nearest atoms, in every method alike. Against r²SCAN's own forces for a frozen sound wave, on ten dopants, that put the bonds' part of the scattering off by about 10% in the middle of the acoustic band, and by a typical factor of 1.5 (2.7 at worst) at the lowest frequencies tested, either way. Against published calculations of 12 defects, r²SCAN's added resistivity is within 40% for nine. For three shallow dopants it's about two to four times smaller than theirs, which we haven't explained."}, "results": {"r²SCAN": {"mean_conductivity_at_300_K_without_free_carriers_W_per_m_K": {"pure": 128, "1e17 per cm³": 122, "1e18 per cm³": 99.5, "1e19 per cm³": 60.0, "1e20 per cm³": 21.1, "1e21 per cm³": 5.27}, "defects_per_cm3_that_lower_it_by": {"a tenth": 2.7e+17, "half": 8.1e+18}, "with_1e20_defects_per_cm3": {"fall_at_300_K_percent": 83, "added_thermal_resistivity_at_300_K_m_K_per_kW": 40, "conductivity_at_300_K_with_part_of_the_scattering_W_per_m_K": {"the change of mass alone": 43.3, "the change of the bonds alone": 25.7}, "other_conductivities_W_per_m_K": {"at 200 K": {"pure": 194, "with_defects": 25.7}, "at 400 K": {"pure": 95.0, "with_defects": 18.6}, "at 600 K": {"pure": 61.1, "with_defects": 15.3}, "with boundaries that limit free paths to 20 nm, at 300 K": {"pure": 10.5, "with_defects": 6.49}, "with boundaries that limit free paths to 100 nm, at 300 K": {"pure": 29.5, "with_defects": 10.9}, "with boundaries that limit free paths to 1000 nm, at 300 K": {"pure": 73.1, "with_defects": 14.0}}, "below_which_half_of_the_heat_is_carried_by_relaxation_times_at_300_K": {"frequency_THz": {"pure": 2.1}, "free_path_nm": {"pure": 780}}, "mean_scattering_rates_of_phonons_at_300_K_per_ns": {"0.5 THz": {"by_the_defects": 2.2, "by_their_mass_alone": 0.057, "by_their_bonds_alone": 2.0, "in_the_pure_crystal": 0.74}, "1 THz": {"by_the_defects": 630, "by_their_mass_alone": 1.3, "by_their_bonds_alone": 280, "in_the_pure_crystal": 1.9}, "1.5 THz": {"by_the_defects": 130, "by_their_mass_alone": 14, "by_their_bonds_alone": 170, "in_the_pure_crystal": 2.6}, "2 THz": {"by_the_defects": 280, "by_their_mass_alone": 190, "by_their_bonds_alone": 61, "in_the_pure_crystal": 4.0}, "3 THz": {"by_the_defects": 100, "by_their_mass_alone": 55, "by_their_bonds_alone": 110, "in_the_pure_crystal": 22}, "4 THz": {"by_the_defects": 110, "by_their_mass_alone": 38, "by_their_bonds_alone": 98, "in_the_pure_crystal": 33}}}, "lowest_resonance": {"frequency_THz": 1.1}, "the_guest's_neighbours": [{"to": "1 Ge", "distance_Å": 2.42, "stretching_constant_eV_per_Å2": 8.5}, {"to": "3 Ge", "distance_Å": 2.51, "stretching_constant_eV_per_Å2": 4.6}], "Si's_neighbours_in_the_pure_crystal": [{"to": "4 Ge", "distance_Å": 2.4, "stretching_constant_eV_per_Å2": 7.3}], "principal_stiffnesses_against_moving_that_atom_alone_eV_per_Å2": {"Au": [7.1, 7.1, 12.4], "Si in the pure crystal": [13.1, 13.1, 13.1]}}, "HSE06": {"no_result": "By the symmetry of its structure in HSE06, some of the guest's principal stiffnesses should be equal, but they came out 63% apart. So the force constants that HSE06 takes from r²SCAN don't fit that structure, and no values are given."}, "PBEsol": {"no_result": "By the symmetry of its structure in PBEsol, some of the guest's principal stiffnesses should be equal, but they came out 58% apart. So the force constants that PBEsol takes from r²SCAN don't fit that structure, and no values are given."}}, "agreement": "Fewer than two methods gave a result, so there's nothing to compare.", "structure": {"host": {"cell_in_Å": {"r²SCAN": {"a": 5.553}, "HSE06": {"a": 5.546}, "PBEsol": {"a": 5.56}}, "sites_in_r²SCAN": [["Ge", "4a", 0.0, 0.0, 0.0], ["Si", "4c", 0.25, 0.25, 0.25]], "starting_structure": "a calculated one from the Materials Project"}, "the_guest's_place_in_r²SCAN_as_fractions_of_the_cell": [0.263, 0.263, 0.238], "nearby_atoms_in_r²SCAN_in_Å_from_the_guest_with_x_along_a_and_y_in_the_plane_of_a_and_b": [["Au", 0.0, 0.0, 0.0], ["Ge", 1.4, 1.4, -1.4], ["Ge", -1.53, -1.53, -1.27], ["Ge", 1.26, -1.53, 1.53], ["Ge", -1.53, 1.26, 1.53], ["Si", 2.75, 2.75, 0.02], ["Si", -2.82, -0.05, -2.68], ["Si", -0.02, 2.75, -2.75], ["Si", 2.68, -0.05, 2.82], ["Si", 2.68, -2.82, 0.05], ["Si", -0.05, -2.82, -2.68], ["Si", 2.75, -0.02, -2.75], ["Si", -2.82, 2.68, 0.05], ["Si", -0.05, 2.68, 2.82], ["Si", -2.89, -2.89, 0.1], ["Si", -0.11, -2.89, 2.89], ["Si", -2.89, -0.11, 2.89]]}, "notes": {"on all the methods": ["These values are for this defect alone, spread at random, with no clusters or precipitates. The higher concentrations may be far more than the crystal can dissolve.", "A charged defect comes with free carriers or with other defects that balance its charge, and their own scattering is left out, as is any heat that carriers conduct. For a shallow dopant, the free carriers can scatter more than the dopant does.", "Spin–orbit coupling is left out.", "In r²SCAN, the added resistivity at 1e20 per cm³ changes by 1.5% without the finest mesh of wavevectors, by relaxation times, and by 13% if the second neighbours' own force constants come from the strain alone.", "The real material's atoms are disordered, which scatters phonons strongly. This ordered model conducts much better, so a defect lowers its conductivity by a larger share.", "The pure crystal's own force constants and scattering rates were calculated once beforehand, in 105 core-hours, which the runs below leave out.", "VASP prints its BRMIX warning once in a charged cell's first, rough run, since that starts from neutral atoms' density. That one is harmless."], "on r²SCAN": ["Its highest filled level lies only 0.37 eV below the lowest empty one of that spin. The force constants are sensitive to that gap, and phonons may also scatter by exciting the electrons, which is left out."]}, "run_times": ["r²SCAN relaxation in VASP, 3 runs (64 to 216 atoms): 316 to 1,633 s each on 32 vCPUs (AMD EPYC, Intel Xeon).", "r²SCAN relaxation in VASP (64 atoms): 58 s on 16 vCPUs (AMD EPYC).", "r²SCAN force constants in VASP, 3 runs (64 atoms): 281 to 2,209 s each on 16 vCPUs (AMD EPYC).", "the change in the force constants, and the supercell's stability, 7 runs: 1 to 2 s each on 4 vCPUs (AMD EPYC, Intel Xeon).", "r²SCAN force constants in VASP, 3 runs (216 atoms): 779 to 1,862 s each on 32 vCPUs (AMD EPYC, Intel Xeon).", "the T-matrix, and the Boltzmann equation in phono3py, 3 runs: 296 to 517 s each on 16 vCPUs (AMD EPYC, Intel Xeon).", "the scattering's phase shifts, for any resonances, 3 runs: 77 to 87 s each on 16 vCPUs (AMD EPYC, Intel Xeon).", "HSE06 relaxation in VASP, 2 runs (64 atoms): 476 to 607 s each on 16 vCPUs (AMD EPYC, Intel Xeon).", "HSE06 force constants in VASP, 2 runs (64 atoms): 1,367 to 2,117 s each on 16 vCPUs (AMD EPYC).", "PBEsol relaxation in VASP, 2 runs (64 atoms): 68 to 78 s each on 16 vCPUs (AMD EPYC).", "PBEsol force constants in VASP, 2 runs (64 atoms): 165 to 217 s each on 16 vCPUs (AMD EPYC, Intel Xeon)."]}